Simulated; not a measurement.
{"formula": "C4H8K2N4NiO10", "space_group": "P2_1/c", "property": "orbital make-up of the electronic states", "method": {"name": "r²SCAN+U+rVV10 (U = 2.4 eV on Ni), with Löwdin's projections of the states", "program": "our DFT code", "known_error": "In our tests on eleven compounds of Cr to Ni, VASP's U, which acts on other orbitals than our DFT code's, gave the d states 1 to 9 points more of the valence edge, in one made the lowest empty state another band's, and moved the d states' centre up by up to 0.4 eV and the anion's p down by up to 0.6 in the five where those were compared, while another choice of orbitals often changes a share by 10 to 60% of itself."}, "notes": ["Our DFT code projects the states on free atoms' orbitals, made orthogonal by Löwdin's method, and our own script averages over energy, so counts and shares are approximate.", "A shell's centre is the mean energy of the middle 80% of its filled states, over all its element's atoms, and its marks are the means around their 10% and 90% points. Its count includes its share of the bonds, so a formally empty shell has one too.", "Energies are from the valence-band top, and states are counted down to −12 eV, or −17 for K 3p. A shell may have gaps between its marks, so its centre is a mean and needn't be a level. Weight in a distant band can pull a mark far out, and the centre too.", "The U lowers the filled states of the shell that it acts on and raises the empty ones, so these figures depend on its size.", "The shares of the highest filled and the lowest empty state are means over any states that are degenerate with them. Those within 0.3 eV can differ, since a flatter band nearby can outweigh that state.", "The rest of the states lies in shells that aren't named, such as most elements' outer s, or in no orbital, as between the atoms. Most metals' empty p shells aren't projected on, so their neighbours' counts and shares take in part of that weight.", "The remaining notes are on the crystal's structure and ground state.", "In a compound of low-spin Fe, Co or Ni without moments, the gap in r²SCAN+U+rVV10 can be too wide as well as too narrow."], "caution": "Some of these results are doubtful; see the notes after them.", "values": {"filled_shells": {"K 3p": {"electrons_per_atom": 6.0, "centre_eV": -12.54, "lower_mark_eV": -12.7, "upper_mark_eV": -12.3}, "Ni 3d": {"electrons_per_atom": 8.5, "centre_eV": -1.96, "lower_mark_eV": -4.5, "upper_mark_eV": -0.4}, "C 2p": {"electrons_per_atom": 1.9, "centre_eV": -6.67, "lower_mark_eV": -11.0, "upper_mark_eV": -2.4}, "O 2p": {"electrons_per_atom": 4.7, "centre_eV": -4.87, "lower_mark_eV": -9.0, "upper_mark_eV": -1.7}, "N 2p": {"electrons_per_atom": 3.4, "centre_eV": -5.45, "lower_mark_eV": -9.5, "upper_mark_eV": -0.7}, "H 1s": {"electrons_per_atom": 0.4, "centre_eV": -8.42, "lower_mark_eV": -10.7, "upper_mark_eV": -5.1}}, "shares_within_0.3_eV_of_the_valence_band_top_percent": {"N 2p": 34, "Ni 3d": 31, "O 2p": 27, "C 2p": 6, "the rest": 2}, "shares_within_0.3_eV_of_the_conduction_band_bottom_percent": {"Ni 3d": 44, "N 2p": 20, "O 2p": 12, "C 2p": 10, "H 1s": 1, "the rest": 14}, "shares_of_the_highest_filled_state_percent": {"N 2p": 33, "Ni 3d": 32, "O 2p": 28, "C 2p": 5, "the rest": 2}, "shares_of_the_lowest_empty_state_percent": {"Ni 3d": 53, "N 2p": 18, "O 2p": 9, "C 2p": 3, "H 1s": 1, "the rest": 16}}, "structure": {"cell": {"a": 3.627, "b": 19.654, "c": 8.156, "beta": 104.91}, "sites": [["K", "4e", 0.0838, 0.2329, 0.6439], ["Ni", "2a", 0, 0, 0], ["C", "4e", 0.2347, 0.6325, 0.5653], ["C", "4e", 0.2724, 0.617, 0.3881], ["O", "4e", 0.0497, 0.5871, 0.7935], ["O", "4e", 0.1613, 0.5375, 0.1767], ["O", "4e", 0.3007, 0.6908, 0.6279], ["O", "4e", 0.3897, 0.6619, 0.3031], ["O", "4e", 0.3889, 0.1361, 0.4734], ["N", "4e", 0.1219, 0.578, 0.6334], ["N", "4e", 0.1574, 0.5549, 0.3426], ["H", "4e", 0.0789, 0.0111, 0.6699], ["H", "4e", 0.2937, 0.6029, 0.8769], ["H", "4e", 0.1978, 0.1002, 0.4384], ["H", "4e", 0.49, 0.142, 0.3712]], "relaxed_in": "r²SCAN+U+rVV10 (U = 2.4 eV on Ni)", "starting_structure": "a measured one from the Crystallography Open Database"}, "ground_state": {"method": "r²SCAN+U+rVV10", "program": "our DFT code", "energy_above_hull_meV_per_atom": 329, "magnetic_order": "none"}, "notes_on_the_results": {"notes": ["What a shell has below the lowest energy that is counted, as in the 2s bands of N, O and F, is left out, so its count can be short. That limit may run through a band here, so the marks and centres of C 2p and H 1s may depend on it.", "The highest energy at which K 3p holds most of the states is −12.32 eV, and the next band begins 0.30 eV above that."]}, "run_times": {"this_property": ["Our DFT code, r²SCAN+U+rVV10 single point with density of states (58 atoms, 84 k-points, 336-point k-mesh for the density of states): 3.1 min on 16 vCPUs (AMD EPYC)."]}}